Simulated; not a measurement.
{"formula": "MnCoSi", "space_group": "P6_3/mmc", "property": "Bader charges", "method": {"name": "r²SCAN, with Bader's analysis of the density", "program": "our DFT code", "known_error": "In our tests on over 100 crystals, our DFT code's and VASP's mean charges of an element differed by 0.01 e in the median, and by about 0.3 e at most, in perchlorates, where our DFT code's match a calculation with all the electrons."}, "notes": ["A Bader charge is not an oxidation state: in a salt it's usually smaller, and in an alloy it also counts how the atoms share the space.", "Our own script averages the atoms' charges, and gives any maximum of the density on a bond between two like atoms of a non-metal or metalloid to those atoms.", "Electrons between the atoms, as in an electride, count as an atom's unless the density has a maximum there.", "The remaining notes are on the crystal's structure and ground state.", "r²SCAN puts the magnetic metals Cr, Fe and Co too low in energy beside many of their compounds, so one that has been made can seem unstable, most of all where that element is among its competing phases.", "r²SCAN can give a metal moments that are too large, or that the real one lacks, and can choose the wrong order.", "r²SCAN's large moments on Mn made several metals' volumes over 5% too large in our tests."], "structure": {"cell": {"a": 3.933, "c": 5.196}, "sites": [["Mn", "2a", 0, 0, 0], ["Co", "2c", "1/3", "2/3", 0.25], ["Si", "2d", "1/3", "2/3", 0.75]], "relaxed_in": "r²SCAN", "starting_structure": "a calculated one from the Open Quantum Materials Database"}, "values": {"mean_charges_e": {"Mn": 0.65, "Co": -0.66, "Si": 0.01}, "mean_basin_volumes_Å3": {"Mn": 10.0, "Co": 12.3, "Si": 12.5}}, "ground_state": {"method": "r²SCAN", "program": "our DFT code", "energy_above_hull_meV_per_atom": 90, "magnetic_order": "antiferromagnetic"}, "notes_on_the_results": {"notes": ["The remaining notes are on the crystal's structure and ground state.", "The crystal lies 90 meV per atom above another structure of this formula, a measured one (COD 1009071) in space group Pnma."]}, "run_times": {"this_property": ["Our DFT code, r²SCAN single point with Bader charges (12 atoms, 845 k-points, spin-polarised): 14 s on 16 vCPUs (AMD EPYC)."]}}